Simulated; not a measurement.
{"formula": "MgSnN2", "space_group": "Pna2_1", "property": "self-trapping of a carrier as a small polaron", "of": {"carrier": "electron"}, "method": {"name": "r²SCAN supercell at one k-point, searched from several distortions in PBEsol, with the carrier's self-interaction avoided by taking its energy from an orbital of the distorted, neutral cell and its forces from a run with a twentieth of it", "program": "VASP 6.6.1, with our DFT code for the permittivities", "known_error": "In 34 cases in oxides and halides, of which only three were free holes, it agreed with measurement on whether a carrier traps itself."}, "notes": ["A starting distortion around a single atom was calculated for Sn, and for no other element.", "The values leave out spin–orbit coupling.", "The remaining notes are on the crystal's structure and ground state.", "The gap in r²SCAN is typically 20 to 30% too narrow, by our tests."], "values": {"trapping_energy_eV": 0.0}, "structure": {"cell": {"a": 5.913, "b": 6.878, "c": 5.477}, "sites": [["Mg", "4a", 0.0831, 0.1246, 0], ["Sn", "4a", 0.0834, 0.6257, 0.0029], ["N", "4a", 0.0788, 0.6221, 0.382], ["N", "4a", 0.0852, 0.1276, 0.3843]], "relaxed_in": "r²SCAN", "starting_structure": "a calculated one from the Materials Project"}, "ground_state": {"method": "r²SCAN", "program": "our DFT code", "energy_above_hull_meV_per_atom": 0, "magnetic_order": "none"}, "notes_on_the_results": {"notes": ["The supercell has 64 atoms, and its images lie 10.6 Å apart. In that cell, at one mean-value k-point, away from Γ, VASP relaxed two starting distortions with PBEsol, in which none bound the electron, and then the likeliest of them with r²SCAN. In r²SCAN, at that k-point, the undistorted cell's lowest empty orbital is 71% on N, 22% on Sn and 6% on Mg, counting only what lies within spheres about the atoms, which would miss much of it if it is s-like.", "No self-trapped electron was found. From the likeliest starting structure it spread too far to count as localised in both functionals, even when the forces that it exerts on the atoms were artificially increased. So the trapping energy is given as 0. A large polaron, wider than the cell, isn't ruled out."]}, "run_times": {"this_property": ["Our DFT code, r²SCAN single point (16 atoms, 48 k-points): 25 s on 4 vCPUs (AMD EPYC 7R43).", "Our DFT code, r²SCAN DFPT Γ-point phonons, permittivity and Born charges with their ground state (16 atoms, 72 k-points, 294-point k-mesh for the density and further k-points of its own for the field's response): 64 s on 16 vCPUs (AMD EPYC)."]}}